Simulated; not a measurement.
{"formula": "Y2Te5O13", "space_group": "P-1", "property": "electric field gradients and quadrupole couplings", "method": {"name": "r²SCAN+rVV10", "program": "dft", "known_error": "In our tests on 74 crystals, 83 quadrupole couplings of various elements lay typically 10% from the measured ones, and within 25% four times in five, though small ones can be far off."}, "notes": ["The gradients are for atoms at rest. Vzz is the tensor's principal value of largest size. A coupling is the size of eQVzz/h, for the isotope's tabulated quadrupole moment Q (Stone, IAEA, INDC(NDS)-0833, 2021). A site's number counts its element's sites in the structure's order.", "Spin–orbit coupling is left out, which can move the gradients at and beside Te. In our tests it moved some heavy elements' by next to nothing, and Bi's in Bi₂Se₃ by over half.", "The remaining notes are on the crystal's structure and ground state.", "The gap in r²SCAN+rVV10 is typically 20 to 30% too narrow, by our tests."], "values": {"sites": {"Y1": {"Vzz_1e21_V_per_m2": -5.97, "asymmetry": 0.63}, "Y2": {"Vzz_1e21_V_per_m2": -5.69, "asymmetry": 0.62}, "Te1": {"Vzz_1e21_V_per_m2": -50.5, "asymmetry": 0.42}, "Te2": {"Vzz_1e21_V_per_m2": -49.6, "asymmetry": 0.41}, "Te3": {"Vzz_1e21_V_per_m2": -49.6, "asymmetry": 0.14}, "Te4": {"Vzz_1e21_V_per_m2": -48.3, "asymmetry": 0.19}, "Te5": {"Vzz_1e21_V_per_m2": -52.7, "asymmetry": 0.39}, "O1": {"Vzz_1e21_V_per_m2": 10.6, "asymmetry": 0.01, "Vzz_axis": "towards a neighbouring Te", "isotope": "17O", "quadrupole_coupling_size_MHz": 6.57, "highest_NQR_line_MHz": 1.97}, "O2": {"Vzz_1e21_V_per_m2": 8.65, "asymmetry": 0.31, "Vzz_axis": "towards a neighbouring Te", "isotope": "17O", "quadrupole_coupling_size_MHz": 5.35, "highest_NQR_line_MHz": 1.58}, "O3": {"Vzz_1e21_V_per_m2": 13.2, "asymmetry": 0.58, "Vzz_axis": "at 24° to its shortest bond (to Te)", "isotope": "17O", "quadrupole_coupling_size_MHz": 8.14, "highest_NQR_line_MHz": 2.31}, "O4": {"Vzz_1e21_V_per_m2": 10.5, "asymmetry": 0.32, "Vzz_axis": "towards a neighbouring Te", "isotope": "17O", "quadrupole_coupling_size_MHz": 6.47, "highest_NQR_line_MHz": 1.91}, "O5": {"Vzz_1e21_V_per_m2": 10.1, "asymmetry": 0.19, "Vzz_axis": "towards a neighbouring Te", "isotope": "17O", "quadrupole_coupling_size_MHz": 6.28, "highest_NQR_line_MHz": 1.87}, "O6": {"Vzz_1e21_V_per_m2": 9.41, "asymmetry": 0.11, "Vzz_axis": "towards a neighbouring Te", "isotope": "17O", "quadrupole_coupling_size_MHz": 5.82, "highest_NQR_line_MHz": 1.74}, "O7": {"Vzz_1e21_V_per_m2": 11.0, "asymmetry": 0.19, "Vzz_axis": "towards a neighbouring Te", "isotope": "17O", "quadrupole_coupling_size_MHz": 6.84, "highest_NQR_line_MHz": 2.04}, "O8": {"Vzz_1e21_V_per_m2": 10.4, "asymmetry": 0.19, "Vzz_axis": "towards a neighbouring Te", "isotope": "17O", "quadrupole_coupling_size_MHz": 6.43, "highest_NQR_line_MHz": 1.92}, "O9": {"Vzz_1e21_V_per_m2": 11.2, "asymmetry": 0.3, "Vzz_axis": "towards a neighbouring Te", "isotope": "17O", "quadrupole_coupling_size_MHz": 6.94, "highest_NQR_line_MHz": 2.05}, "O10": {"Vzz_1e21_V_per_m2": 9.87, "asymmetry": 0.24, "Vzz_axis": "towards a neighbouring Te", "isotope": "17O", "quadrupole_coupling_size_MHz": 6.11, "highest_NQR_line_MHz": 1.81}, "O11": {"Vzz_1e21_V_per_m2": 10.6, "asymmetry": 0.37, "Vzz_axis": "at 14° to its shortest bond (to Te)", "isotope": "17O", "quadrupole_coupling_size_MHz": 6.54, "highest_NQR_line_MHz": 1.91}, "O12": {"Vzz_1e21_V_per_m2": 10.8, "asymmetry": 0.35, "Vzz_axis": "at 15° to its shortest bond (to Te)", "isotope": "17O", "quadrupole_coupling_size_MHz": 6.69, "highest_NQR_line_MHz": 1.96}, "O13": {"Vzz_1e21_V_per_m2": 11.1, "asymmetry": 0.06, "Vzz_axis": "towards a neighbouring Te", "isotope": "17O", "quadrupole_coupling_size_MHz": 6.85, "highest_NQR_line_MHz": 2.05}}}, "structure": {"cell": {"a": 6.939, "b": 8.597, "c": 10.488, "alpha": 88.82, "beta": 86.72, "gamma": 74.97}, "sites": [["Y", "2i", 0.0028, 0.2632, 0.2627], ["Y", "2i", 0.4474, 0.4724, 0.3206], ["Te", "2i", 0.1233, 0.3472, 0.6072], ["Te", "2i", 0.1555, 0.8047, 0.1353], ["Te", "2i", 0.2743, 0.3941, 0.9818], ["Te", "2i", 0.2915, 0.8812, 0.4712], ["Te", "2i", 0.4333, 0.9041, 0.8035], ["O", "2i", 0.0464, 0.3495, 0.0628], ["O", "2i", 0.059, 0.0164, 0.1902], ["O", "2i", 0.0622, 0.2691, 0.7804], ["O", "2i", 0.0609, 0.8202, 0.5325], ["O", "2i", 0.1226, 0.4908, 0.3942], ["O", "2i", 0.2351, 0.4953, 0.6843], ["O", "2i", 0.3124, 0.7345, 0.7909], ["O", "2i", 0.3298, 0.7427, 0.2686], ["O", "2i", 0.3327, 0.222, 0.2778], ["O", "2i", 0.3351, 0.5136, 0.1148], ["O", "2i", 0.3417, 0.9836, 0.6249], ["O", "2i", 0.46, 0.1928, 0.0179], ["O", "2i", 0.4651, 0.674, 0.4966]], "relaxed_in": "r²SCAN+rVV10", "starting_structure": "a calculated one from the Materials Project"}, "ground_state": {"method": "r²SCAN+rVV10", "program": "dft", "energy_above_hull_meV_per_atom": 5, "magnetic_order": "none"}, "notes_on_the_results": {"notes": ["By Löwdin's projections, O13's p orbital along the axis of Vzz holds 1.48 electrons, and the two across it 1.78 each on average; O3's p orbital along the axis of Vzz holds 1.44 electrons, and the two across it 1.81 each on average; O9's p orbital along the axis of Vzz holds 1.47 electrons, and the two across it 1.79 each on average. These counts move charge from anions to cations, so they compare only between sites with like neighbours, and to about 0.03 electron. In our tests such counts followed large changes of a gradient, but not always those of about 10%."]}, "run_times": {"this_property": ["r²SCAN+rVV10 single point with electric field gradients (40 atoms, 72 k-points): 44 s on 16 vCPUs (AMD EPYC).", "r²SCAN+rVV10 single point (40 atoms, 72 k-points): 49 s on 16 vCPUs (AMD EPYC).", "Together these used 25 vCPU-minutes."]}}